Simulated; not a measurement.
{"formula": "Cs5IrO6", "space_group": "C2/m", "property": "magnetic ground state among collinear orders", "method": {"name": "r²SCAN", "program": "The DFT code, and the DFT code for spin–orbit coupling, in r²SCAN's locally collinear form", "known_error": "On oxides and halides that come out as metals without a U in our tests, it told rightly whether a magnet has a net moment or is an antiferromagnet in 25 of 44, and gave moments to 32 of 38 that have no magnetic order. Its competing phases and elements may have used any of our builds. Put on one zero, their energies agreed within 0.13 meV per atom in nine of ten, but about one magnetic run in fifty ended in another state."}, "notes": ["The moments are spins alone, and a site's is that within a sphere whose radius is about 0.4 of its atom's shortest bond. That holds only a third to three quarters of a 4d or 5d ion's spin.", "A label such as O1 counts that element's sites, in the structure's order.", "The values with spin–orbit coupling rest on a further run, with no atom moved and the spins started along c. All the others leave it out.", "The polarisation is averaged over about 0.1 eV.", "Without a U, r²SCAN can turn an insulating oxide or halide with moments into a metal.", "The magnetic orders were compared without spin–orbit coupling, which is strong on Ir, and can change which is lowest.", "r²SCAN can give a metal moments that are too large, or that the real one lacks, and can choose the wrong order."], "caution": "Some of these results are doubtful; see the notes after them.", "structure": {"cell": {"a": 6.99, "b": 12.01, "c": 6.738, "beta": 111.21}, "sites": [["Cs", "2a", 0, 0, 0], ["Cs", "4g", 0, 0.3371, 0], ["Cs", "4h", 0, 0.1684, 0.5], ["Ir", "2d", 0, 0.5, 0.5], ["O", "4i", 0.3343, 0, 0.6794], ["O", "8j", 0.1731, 0.3876, 0.6772]], "relaxed_in": "r²SCAN", "starting_structure": "a calculated one from the Alexandria database"}, "values": {"magnetic_order": "ferromagnetic", "kind_of_order_is_decided_in_this_method": false, "net_moment_μB_per_formula_unit": 2.0, "magnetisation_T": 0.088, "site_moments_μB": {"Ir": 0.76, "O1": 0.19, "O2": 0.1}, "spin_polarisation_at_fermi_level_percent": 100, "whole_band_gap_of_the_insulating_spin_eV": 1.13, "with_spin_orbit": {"sizes_of_spin_moments_μB": {"Ir": 0.65, "O": {"from": 0.08, "to": 0.18}}, "net_spin_moment_μB_per_formula_unit": 1.73}, "without_it_on_the_same_k_points": {"sizes_of_spin_moments_μB": {"Ir": 0.77, "O": {"from": 0.1, "to": 0.18}}, "net_spin_moment_μB_per_formula_unit": 2.0}, "list_of_orders": [{"order": "parallel spins", "energy_meV_per_magnetic_atom": 0}, {"order": "spins opposed in all of the Ir–Ir pairs at 6.74 Å and half at 6.95 Å", "energy_meV_per_magnetic_atom": 3.5}, {"order": "spins opposed in all of the Ir–Ir pairs at 6.74 Å and none at 6.95 Å", "energy_meV_per_magnetic_atom": 3.8}, {"order": "spins opposed in none of the Ir–Ir pairs at 6.74 Å and all at 6.95 Å", "energy_meV_per_magnetic_atom": 5.0}]}, "ground_state": {"method": "r²SCAN", "program": "The DFT code, and the DFT code for spin–orbit coupling, in r²SCAN's locally collinear form", "energy_above_hull_meV_per_atom": 17}, "notes_on_the_results": {"notes": ["By their coarse meshes of k-points, the list's energies can be several meV off.", "The magnetic order is undecided, since the lowest states are too close to rank with confidence. One of them has opposed spins and no net moment, and the values are for another.", "This is the lowest state found from seven collinear starts. The list's distances and energies, per Ir, are from rougher runs with fewer k-points, on the structure relaxed from parallel spins. With the two compared states relaxed and with the full k-points, the best other state (spins opposed in all of the pairs at 6.74 Å and none at 6.95 Å) lies 1.2 meV per Ir higher. The list leaves out further states, from +5.3 up.", "It is a half-metal, with its gap in the minority spin.", "Spin–orbit coupling takes the ground state's density of states at the Fermi level from 0.45 to 0.28 per eV per atom. The states vary steeply with energy near the Fermi level, so their average can be far from the density at that level itself.", "The spins' common axis was held where it started, and another may be lower in energy.", "With spin–orbit coupling, Ir's spin density can point many ways within each atom, and r²SCAN has no unique form for that. The run with it takes the locally collinear form, which follows the spin's direction at each point. The gap and Ir's spin can depend strongly on that choice, and on the code. The projected form, which is the DFT code's default and takes only the spin along one axis, tends to give narrower gaps, and the multicollinear form wider ones. None is known to be the most accurate.", "The integral of the spin density's size, whatever its direction, is 1.99 μB per formula unit with the coupling and 2.11 without it."]}}